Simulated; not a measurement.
{"formula": "SrLa2F8", "space_group": "Cm", "property": "band gap", "method": {"name": "HSE06, without phonons or spin–orbit coupling, but for the values that name the coupling", "program": "dft"}, "notes": ["Coordinates of k are in the reciprocal axes of the conventional cell."], "values": {"band_gap_eV": 9.01, "gap_type": "indirect, but nearly direct", "valence_top_at": "zone-boundary point k = (0, 1, 0)", "conduction_bottom_at": "Γ", "least_direct_gap_eV": 9.03, "least_direct_gap_at": "Γ", "band_gap_with_spin_orbit_eV": 8.93}, "structure": {"cell": {"a": 7.289, "b": 10.835, "c": 4.458, "beta": 105.52}, "sites": [["Sr", "2a", 0, 0, 0], ["La", "4b", 0.0111, 0.3204, 0.3853], ["F", "2a", 0.3737, 0, 0.0828], ["F", "2a", 0.6507, 0, 0.6872], ["F", "4b", -0.0016, 0.2322, 0.8763], ["F", "4b", 0.1976, 0.1337, 0.4412], ["F", "4b", 0.3141, 0.3656, 0.2851]], "relaxed_in": "r²SCAN", "starting_structure": "a calculated one from the Alexandria database"}, "ground_state": {"method": "r²SCAN", "program": "dft", "energy_above_hull_meV_per_atom": 72, "band_gap_eV": 7.37, "magnetic_order": "none"}, "notes_on_the_results": {"notes": ["The gap with spin–orbit coupling is HSE06's, less the 0.08 eV that the coupling takes from the gap in r²SCAN on this structure."], "on_the_method": {"known_error": "In our tests on 19 halides to which it gave over 6 eV, HSE06 was 2 eV narrower than the measured gap on average."}}, "run_times": {"this_property": ["HSE06 single point with band energies (11 atoms, 36 k-points, bands at 9 k-points): 17 s on 16 vCPUs (AMD EPYC).", "r²SCAN+SOC single point with band energies (11 atoms, 75 k-points, with a search for the band edges over many further k-points): 35 s on 16 vCPUs (AMD EPYC).", "Together these used 14 vCPU-minutes.", "Of these, the runs added for a study of the band edges with spin–orbit coupling (methods run: r²SCAN+SOC) used 9.3 vCPU-minutes.", "A calculation may also rest on runs that weren't added for it."]}}